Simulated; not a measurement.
{"formula": "CaSn2F6", "space_group": "C2/c", "property": "band gap", "method": {"name": "HSE06, without phonons or spin–orbit coupling, but for the values that name the coupling", "program": "dft"}, "notes": ["HSE06's band edges were sought on its k-mesh, at points where the ground state's bands lie at or near their edges, and where its own levels pointed to a narrower gap. So a place that symmetry doesn't fix is usually taken from those bands, and is only rough.", "The change that spin–orbit coupling makes to the gap is from HSE06 made self-consistent with it.", "Coordinates of k are in the reciprocal axes of the conventional cell."], "caution": "The crystal's structure or ground state is in some doubt; see the notes after the results.", "values": {"band_gap_eV": 4.49, "gap_type": "indirect", "valence_top_at": "Γ", "conduction_bottom_at": "near k = (0.07, 0.07, 0.25)", "least_direct_gap_eV": 4.56, "least_direct_gap_at": "near k = (0.07, 0, 0.21)", "band_gap_with_spin_orbit_eV": 4.48, "least_direct_gap_with_spin_orbit_eV": 4.55}, "structure": {"cell": {"a": 9.587, "b": 11.354, "c": 5.371, "beta": 103.36}, "sites": [["Ca", "4e", 0, 0.1214, 0.25], ["Sn", "8f", 0.1748, 0.3874, 0.1033], ["F", "8f", 0.1269, 0.3025, 0.414], ["F", "8f", 0.1357, 0.1971, 0.981], ["F", "8f", 0.1401, 0.0408, 0.6178]], "relaxed_in": "r²SCAN", "starting_structure": "a calculated one from the Alexandria database"}, "ground_state": {"method": "r²SCAN", "program": "dft", "energy_above_hull_meV_per_atom": 47, "band_gap_eV": 3.94, "band_gap_with_spin_orbit_eV": 3.92, "magnetic_order": "none"}, "notes_on_the_results": {"notes": ["The remaining notes are on the crystal's structure and ground state.", "The crystal lies 47 meV per atom above another structure of this formula, a measured one (COD 1526708) in space group P-1."], "on_the_method": {"known_error": "In our tests on ten ionic halides to which it gave 4 to 6 eV, HSE06 was 1.1 to 2.6 eV narrower than the measured band gap."}}, "run_times": {"this_property": ["HSE06 single point with band energies, 2 runs (18 atoms): 10 s (12 k-points, bands at 2 k-points) and 21 s (24 k-points, bands at 7 k-points) on 16 vCPUs (AMD EPYC).", "HSE06+SOC single point with band energies (18 atoms, 12 k-points, bands at 2 k-points): 89 s on 16 vCPUs (AMD EPYC).", "Together these used 32 vCPU-minutes."]}}